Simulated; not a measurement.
{"formula": "La2PdGe", "space_group": "P2_1/m", "property": "plasma frequency and Fermi velocity", "method": {"name": "r²SCAN", "program": "The DFT code and BoltzTraP2 26.3.1", "known_error": "In our tests on 28 metals, its plasma frequencies missed the measured ones by 13% in the median and were mostly too high, most of all in the magnets Fe and FeSn, at 1.7 and 2.6 times the measured."}, "notes": ["BoltzTraP2 interpolated the bands from 1984 irreducible k-points. The sums over the Fermi surface are at 300 K, without spin–orbit coupling. The plasma frequency is Drude's, unscreened. All electrons are taken to have one mean free path λ, which isn't calculated. Correlations that make electrons heavier are left out."], "values": {"plasma_frequency_eV": 1.74, "rms_fermi_velocity_1e5_m_per_s": 3.01, "resistivity_times_mean_free_path_1e-16_ohm_m2": 52.8, "lowest_plasma_frequency_eV": 1.26, "highest_plasma_frequency_eV": 2.0, "resistivity_times_mean_free_path_along_best_axis_1e-16_ohm_m2": 40.0, "resistivity_times_mean_free_path_along_worst_axis_1e-16_ohm_m2": 92.2}, "structure": {"cell": {"a": 6.127, "b": 4.494, "c": 8.376, "beta": 110.48}, "sites": [["La", "2e", 0.2255, 0.25, 0.417], ["La", "2e", 0.2339, 0.25, 0.9419], ["Pd", "2e", 0.6432, 0.25, 0.7892], ["Ge", "2e", 0.6706, 0.25, 0.2964]], "relaxed_in": "r²SCAN", "starting_structure": "a calculated one from the Alexandria database"}, "ground_state": {"method": "r²SCAN", "program": "dft", "energy_above_hull_meV_per_atom": 47, "magnetic_order": "none"}, "notes_on_the_results": {"notes": ["The plasma frequency is 2.00 eV at 3° from c, 1.87 along b and 1.26 at 3° from the normal to the bc plane, with a root mean square of 1.74. On their own k-mesh, these sums have 0.34 states per eV and atom at the Fermi level.", "The resistivity times λ is 40.0 × 10⁻¹⁶ Ω m² at 3° from c, 47.7 along b and 92.2 at 3° from the normal to the bc plane, with a harmonic mean of 52.8."]}, "run_times": {"this_property": ["r²SCAN single point with band energies, 8 runs (8 atoms, 240 k-points): from 13 s (bands at 104 k-points) to 38 s (bands at 992 k-points) on 16 vCPUs (AMD EPYC), summing to 3.2 min.", "BoltzTraP2, band interpolation and Boltzmann transport, 4 runs (8 atoms, 5 bands): from 3 s (104 irreducible k-points) to 18 s (1,984 irreducible k-points) on 4 vCPUs (AMD EPYC), summing to 28 s.", "Together these used 53 vCPU-minutes."]}}